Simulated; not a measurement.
{"material": "amorphous SiO₂/largely crystalline HfO₂ with an oxide layer of 75% Ta and 25% Y", "family": "dipole layers between amorphous silica and largely crystalline hafnia", "design": {"dopant": "Ta", "codopant": "Y", "share": 25}, "added_cations_1e14_per_cm2": {"Ta": 5.44, "Y": 1.81}, "method": "Learned potentials made this structure. NEP89 quenched the two films, and PET-MAD relaxed them, and then, with every mass set to 25 u, melted the middle of the stack at 5000 K, held it at 3200 K for 4.5 ps, cooled it to 1400 K in 9 ps and then to 100 K, and relaxed it. r²SCAN at 500 eV (PAW, Γ point, dipole correction) then relaxed it for up to 12 steps, towards 0.12 eV/Å. Atoms tagged 0 stayed where the potentials put them, and those tagged 2 moved as one body. The undoped stacks' and crystalline oxides' values were calculated beforehand in the DFT code, with the same PAW files. A threshold shift is the vacuum step of a blank, which is the same stack with a layer of HfO₂, less this stack's.", "check_against_measurements": "This method missed its check: for six elements, differences between mean shifts were 0.32 V off, where 0.25 was allowed and predicting no change gives 0.44. That supports a large change's direction, and not its size. The other quantities are unchecked. Measured with Y alone, in other stacks: −0.14 V for 0.1 nm of its oxide, and −0.22 V for 0.7 nm (Zheng et al., IEEE Transactions on Electron Devices, 2022).", "limits": "There is no silicon channel, gate metal or fixed charge, and the layer was put at the interface by hand. The potentials have no explicit long-range electrostatics. PET-MAD's energies favour large dipoles more than r²SCAN's do, so it probably exaggerates differences between layers. The slab's free faces can set its gap. The melt's height is fixed by an assumed volume for each oxide, which the added thickness mostly repeats.", "note": "This is one small glass. Its step scatters from glass to glass by 0.6 to 1.2 V, depending on the layer, so only the mean of many is a prediction. A state's shares are as the DFT code divides it among the atoms, and another division would give other shares.", "zero_of_the_shifts": "The blank only adds HfO₂ to HfO₂, which should shift nothing, yet its vacuum step lies 0.26 ± 0.05 V from that of the stack with no layer, for an unknown cause. So the zero of these shifts is unsure by about that much, and those from the blank were mostly more negative than the measured ones. This layer's mean shift is negative from the blank and positive from the stack with no layer, so the calculation doesn't show which way it moves a threshold.", "threshold_shift_of_all_cells_V": {"mean": -0.207, "standard_error": 0.069, "cells": 126, "mean_from_the_stack_with_no_layer": 0.056}, "r2SCAN": {"vacuum_step_hafnia_less_silica_eV": -2.301, "slab_gap_eV": 4.068, "highest_filled_state_shares": {"Si": 0.02, "O": 0.96, "Hf": 0.0, "Ta": 0.01, "Y": 0.0}, "lowest_empty_state_shares": {"Si": 0.0, "O": 0.35, "Hf": 0.17, "Ta": 0.46, "Y": 0.01}, "threshold_shift_V": -0.101, "largest_force_left_eV_per_angstrom": 0.083, "dopants": {"Ta": {"effective_coordination_number": 4.92, "oxygen_bond_angstrom": 1.932, "share_of_its_oxygens_on_Si": 0.3, "share_of_its_oxygens_on_Hf": 0.52}, "Y": {"effective_coordination_number": 5.65, "oxygen_bond_angstrom": 2.302, "share_of_its_oxygens_on_Si": 0.2, "share_of_its_oxygens_on_Hf": 0.5}}, "Si_O_Si_bridges": 43, "oxygens_on_one_Si": 10, "O_O_bonds": 0}, "structure_from_the_learned_potentials": {"cell_angstrom": [10.5, 10.5, 30.0], "elements": "Si O O O O O Si Si Si O O Si O O O O Si O Si O O Si Si O O O Si O O Si O O Si Si O Si O Si O O Si Si Si O O O O O Si O O O O O O O O O Si O O O Si O Si O Si O O O Si O Hf Hf Hf O O O O O O O O O O O O Hf Hf Hf O O Hf Hf Hf O Hf Hf O Hf Hf O O O O O Hf O O O Hf Hf O Hf O O O Hf O Hf O O O O O O O O Hf O O O O O O Hf Hf Hf O Hf O O O O O Ta O O Y O Ta Ta O O Y O O O O O O O Ta O O O Ta Ta O O", "tags": "11100010111010010101100000010100011110001100100101010010101101101001010122221122211221111112112221212121112211112111221221111222221221212221112211111111111111111111111111", "positions_angstrom": [[9.608, 6.235, 11.189], [8.992, 5.242, 10.067], [4.774, 10.036, 10.296], [1.648, 9.165, 5.837], [3.771, 7.743, 5.459], [7.476, 1.032, 6.1], [10.208, 7.167, 15.468], [8.667, 5.42, 8.513], [5.395, 7.607, 12.994], [1.431, 1.225, 12.842], [5.552, 4.096, 11.132], [5.131, 8.196, 6.246], [0.12, 9.635, 12.934], [7.151, 5.95, 8.393], [3.136, 3.356, 7.402], [6.63, 7.724, 11.973], [9.757, 3.975, 6.491], [5.05, 6.061, 12.882], [4.71, 3.02, 7.374], [4.575, 1.874, 11.712], [1.74, 4.245, 9.617], [0.182, 9.459, 6.453], [2.316, 7.725, 6.155], [6.136, 0.165, 8.122], [9.752, 8.157, 6.116], [8.655, 4.036, 7.679], [6.038, 0.501, 6.562], [2.256, 9.751, 11.247], [9.465, 2.635, 5.685], [1.569, 4.841, 11.11], [4.958, 1.707, 6.436], [1.26, 6.576, 5.736], [10.224, 6.617, 6.3], [3.699, 9.069, 11.027], [9.272, 7.12, 16.818], [5.454, 2.577, 10.508], [5.59, 7.893, 14.585], [5.891, 5.716, 7.404], [1.317, 1.88, 8.704], [0.708, 3.971, 7.208], [6.217, 0.025, 9.714], [4.479, 4.751, 12.21], [0.189, 0.71, 8.862], [9.818, 6.382, 7.872], [8.124, 9.646, 12.643], [0.458, 9.828, 8.029], [9.933, 0.17, 5.737], [6.643, 1.464, 10.365], [9.016, 1.282, 6.453], [0.77, 3.923, 12.203], [6.062, 6.858, 6.23], [0.094, 0.424, 10.484], [9.345, 1.273, 8.074], [4.539, 5.926, 8.296], [3.574, 7.725, 10.107], [2.402, 7.455, 7.765], [9.074, 7.741, 11.012], [9.585, 5.311, 5.562], [0.96, 0.027, 11.841], [3.078, 5.137, 11.541], [4.741, 8.423, 7.817], [3.721, 0.83, 14.292], [9.243, 9.449, 13.792], [5.104, 2.772, 8.918], [7.806, 8.656, 11.414], [5.697, 9.625, 5.74], [1.774, 3.389, 8.273], [9.18, 5.575, 12.598], [5.662, 4.224, 6.804], [4.222, 8.602, 12.486], [3.788, 7.325, 8.572], [7.355, 9.447, 10.093], [4.4, 4.524, 24.101], [7.9, 9.776, 24.119], [6.15, 1.859, 23.004], [7.9, 0.744, 22.727], [2.933, 4.52, 20.332], [4.152, 5.59, 15.65], [6.152, 8.482, 24.489], [4.401, 3.271, 22.516], [7.904, 8.526, 22.534], [2.516, 4.492, 17.697], [2.693, 2.054, 20.933], [6.148, 5.671, 24.534], [6.147, 0.425, 24.54], [0.964, 8.067, 15.822], [0.53, 5.206, 19.792], [4.319, 8.465, 20.398], [4.404, 3.127, 20.36], [6.306, 6.096, 19.151], [6.16, 1.977, 20.885], [4.4, 0.743, 22.719], [9.73, 1.031, 18.914], [2.439, 6.08, 19.066], [4.4, 9.778, 24.116], [0.9, 0.745, 22.72], [0.9, 4.525, 24.107], [7.721, 3.345, 20.433], [4.403, 8.523, 22.533], [0.806, 3.27, 16.993], [7.899, 4.523, 24.105], [0.529, 10.01, 18.506], [2.65, 0.428, 24.537], [5.456, 4.722, 17.844], [6.324, 7.395, 20.87], [9.699, 1.916, 17.044], [2.652, 7.114, 23.014], [9.647, 3.232, 24.48], [9.669, 2.414, 20.725], [0.944, 2.338, 18.797], [1.931, 9.061, 17.242], [0.812, 8.806, 20.295], [9.653, 8.484, 24.49], [8.012, 8.797, 20.375], [9.66, 7.453, 20.729], [4.688, 2.183, 18.607], [7.901, 5.999, 22.721], [9.65, 1.862, 23.008], [2.822, 9.292, 19.338], [9.652, 7.115, 23.015], [2.652, 5.672, 24.534], [8.17, 10.049, 18.678], [2.445, 7.385, 20.917], [4.389, 6.727, 19.428], [2.731, 2.652, 16.088], [2.652, 3.232, 24.472], [0.896, 3.272, 22.523], [9.651, 0.427, 24.541], [2.65, 1.861, 23.003], [7.9, 3.272, 22.519], [3.734, 9.201, 16.268], [9.65, 5.672, 24.535], [0.902, 5.996, 22.72], [1.428, 0.184, 15.883], [0.901, 8.522, 22.533], [6.198, 0.858, 18.701], [0.9, 9.779, 24.115], [6.151, 7.114, 23.013], [6.149, 3.23, 24.474], [1.168, 3.389, 20.47], [5.99, 4.513, 20.444], [9.698, 10.047, 20.68], [4.402, 5.997, 22.716], [2.65, 8.484, 24.487], [2.96, 7.168, 17.382], [4.488, 7.498, 16.181], [7.976, 7.436, 18.823], [5.946, 7.522, 17.328], [7.786, 1.78, 15.56], [8.608, 3.455, 14.314], [9.668, 6.188, 18.66], [10.085, 4.314, 13.722], [6.547, 0.326, 16.838], [0.123, 5.696, 14.911], [7.736, 8.914, 16.814], [8.807, 10.3, 15.107], [0.648, 2.958, 14.862], [9.227, 7.913, 14.389], [4.203, 3.758, 13.449], [0.726, 6.233, 11.033], [8.251, 5.042, 19.415], [0.787, 7.445, 18.686], [4.991, 2.01, 13.623], [7.785, 2.117, 18.861], [5.856, 9.744, 19.896], [6.686, 1.397, 13.71], [4.248, 3.989, 16.608], [1.95, 1.434, 14.71], [10.15, 4.836, 17.451], [5.412, 2.868, 15.566]]}, "structure_after_r2SCAN": {"cell_angstrom": [10.5, 10.5, 30.0], "elements": "Si O O O O O Si Si Si O O Si O O O O Si O Si O O Si Si O O O Si O O Si O O Si Si O Si O Si O O Si Si Si O O O O O Si O O O O O O O O O Si O O O Si O Si O Si O O O Si O Hf Hf Hf O O O O O O O O O O O O Hf Hf Hf O O Hf Hf Hf O Hf Hf O Hf Hf O O O O O Hf O O O Hf Hf O Hf O O O Hf O Hf O O O O O O O O Hf O O O O O O Hf Hf Hf O Hf O O O O O Ta O O Y O Ta Ta O O Y O O O O O O O Ta O O O Ta Ta O O", "tags": "11100010111010010101100000010100011110001100100101010010101101101001010122221122211221111112112221212121112211112111221221111222221221212221112211111111111111111111111111", "positions_angstrom": [[9.774, 6.274, 11.102], [9.067, 5.259, 10.056], [5.057, 10.014, 10.358], [1.648, 9.165, 5.837], [3.771, 7.743, 5.459], [7.476, 1.032, 6.1], [10.582, 7.253, 15.286], [8.667, 5.42, 8.513], [5.634, 7.693, 12.838], [1.683, 1.316, 12.676], [5.756, 4.154, 11.026], [5.131, 8.196, 6.246], [0.449, 9.667, 12.868], [7.151, 5.95, 8.393], [3.136, 3.356, 7.402], [6.803, 7.911, 11.767], [9.757, 3.975, 6.491], [5.325, 6.144, 12.701], [4.71, 3.02, 7.374], [4.789, 1.928, 11.667], [1.874, 4.278, 9.577], [0.182, 9.459, 6.453], [2.316, 7.725, 6.155], [6.136, 0.165, 8.122], [9.752, 8.157, 6.116], [8.655, 4.036, 7.679], [6.038, 0.501, 6.562], [2.479, 9.868, 11.099], [9.465, 2.635, 5.685], [1.754, 4.888, 11.05], [4.958, 1.707, 6.436], [1.26, 6.576, 5.736], [10.224, 6.617, 6.3], [3.887, 9.102, 10.989], [9.673, 7.207, 16.652], [5.614, 2.627, 10.444], [5.947, 7.968, 14.407], [5.891, 5.716, 7.404], [1.317, 1.88, 8.704], [0.708, 3.971, 7.208], [6.418, 0.087, 9.681], [4.708, 4.814, 12.114], [0.189, 0.71, 8.862], [9.818, 6.382, 7.872], [8.436, 9.702, 12.52], [0.458, 9.828, 8.029], [9.933, 0.17, 5.737], [6.834, 1.559, 10.259], [9.016, 1.282, 6.453], [0.942, 3.947, 12.099], [6.062, 6.858, 6.23], [0.171, 0.418, 10.478], [9.345, 1.273, 8.074], [4.539, 5.926, 8.296], [3.666, 7.75, 10.108], [2.402, 7.455, 7.765], [9.284, 7.788, 10.882], [9.585, 5.311, 5.562], [1.182, 0.086, 11.734], [3.259, 5.16, 11.511], [4.741, 8.423, 7.817], [4.043, 0.877, 14.149], [9.548, 9.486, 13.662], [5.104, 2.772, 8.918], [8.064, 8.763, 11.269], [5.697, 9.625, 5.74], [1.774, 3.389, 8.273], [9.388, 5.674, 12.55], [5.662, 4.224, 6.804], [4.353, 8.612, 12.462], [3.788, 7.325, 8.572], [7.67, 9.606, 9.963], [4.781, 4.643, 23.846], [8.281, 9.896, 23.864], [6.53, 1.979, 22.749], [8.281, 0.864, 22.472], [3.314, 4.632, 20.102], [4.556, 5.651, 15.488], [6.532, 8.601, 24.233], [4.782, 3.39, 22.261], [8.284, 8.645, 22.279], [2.898, 4.572, 17.501], [3.086, 2.17, 20.681], [6.528, 5.79, 24.279], [6.527, 0.545, 24.285], [1.331, 8.177, 15.58], [0.921, 5.326, 19.596], [4.694, 8.565, 20.147], [4.786, 3.255, 20.105], [6.682, 6.191, 18.939], [6.529, 2.078, 20.626], [4.781, 0.863, 22.464], [10.103, 1.132, 18.679], [2.809, 6.187, 18.838], [4.78, 9.897, 23.861], [1.28, 0.864, 22.465], [1.28, 4.645, 23.851], [8.099, 3.442, 20.173], [4.783, 8.643, 22.278], [1.174, 3.358, 16.774], [8.279, 4.643, 23.85], [0.904, 10.117, 18.292], [3.03, 0.547, 24.282], [5.829, 4.81, 17.668], [6.692, 7.505, 20.63], [10.064, 2.002, 16.832], [3.032, 7.233, 22.758], [10.027, 3.351, 24.224], [10.036, 2.51, 20.481], [1.32, 2.428, 18.572], [2.298, 9.164, 17.012], [1.188, 8.915, 20.055], [10.034, 8.604, 24.235], [8.38, 8.915, 20.132], [10.036, 7.547, 20.476], [5.051, 2.307, 18.343], [8.281, 6.119, 22.466], [10.03, 1.982, 22.753], [3.208, 9.392, 19.081], [10.032, 7.234, 22.759], [3.032, 5.792, 24.279], [8.535, 10.163, 18.45], [2.823, 7.508, 20.672], [4.758, 6.825, 19.198], [3.084, 2.754, 15.867], [3.032, 3.352, 24.217], [1.276, 3.391, 22.267], [10.032, 0.546, 24.286], [3.031, 1.98, 22.748], [8.28, 3.391, 22.264], [4.115, 9.291, 16.088], [10.03, 5.792, 24.279], [1.282, 6.116, 22.465], [1.758, 0.29, 15.707], [1.281, 8.642, 22.277], [6.555, 0.959, 18.473], [1.281, 9.898, 23.86], [6.531, 7.234, 22.758], [6.529, 3.349, 24.218], [1.554, 3.497, 20.221], [6.376, 4.619, 20.237], [10.066, 10.136, 20.461], [4.782, 6.116, 22.46], [3.031, 8.604, 24.231], [3.293, 7.24, 17.141], [4.85, 7.571, 15.991], [8.343, 7.544, 18.602], [6.299, 7.606, 17.142], [8.129, 1.837, 15.403], [8.867, 3.582, 14.292], [10.046, 6.301, 18.46], [10.328, 4.403, 13.625], [6.864, 0.373, 16.635], [0.503, 5.783, 14.749], [8.073, 8.978, 16.606], [9.125, 10.342, 14.974], [0.96, 3.038, 14.689], [9.525, 7.953, 14.249], [4.522, 3.831, 13.378], [0.894, 6.264, 10.943], [8.623, 5.144, 19.193], [1.164, 7.559, 18.454], [5.331, 2.081, 13.548], [8.134, 2.234, 18.591], [6.233, 9.843, 19.666], [7.032, 1.479, 13.533], [4.613, 4.052, 16.447], [2.28, 1.518, 14.51], [10.546, 4.923, 17.275], [5.792, 2.903, 15.429]]}, "run_times": ["melt and quench of 2 cells with the learned potential PET-MAD, 64 runs (170 atoms): 2,291 to 6,774 s each on 4 vCPUs (AMD EPYC, Intel Xeon).", "r²SCAN relaxation, 128 runs (170 atoms): 118 to 1,296 s each on 16 vCPUs (AMD EPYC, Intel Xeon).", "HSE06 single point, 4 runs (170 atoms): 442 to 1,157 s each on 16 vCPUs (AMD EPYC)."]}